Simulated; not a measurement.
{"formula": "Ni8PtB2", "space_group": "C2/m", "property": "a calculation that gave no result", "of": {"calculation": "magnetocrystalline anisotropy", "settings": {"functional": "r2SCAN", "self-consistent": false}}, "method": {"name": "magnetocrystalline anisotropy, for the crystal as relaxed in r²SCAN", "program": "dft"}, "caution": "The crystal's structure or ground state is in some doubt; see the notes after the results.", "structure": {"cell": {"a": 6.309, "b": 9.413, "c": 3.9, "beta": 103.34}, "sites": [["Ni", "4g", 0, 0.2592, 0], ["Ni", "4i", 0.3981, 0, 0.2089], ["Ni", "8j", 0.2001, 0.1327, 0.585], ["Pt", "2a", 0, 0, 0], ["B", "4h", 0, 0.3181, 0.5]], "relaxed_in": "r²SCAN", "starting_structure": "a calculated one from the Alexandria database"}, "ground_state": {"method": "r²SCAN", "program": "dft", "energy_above_hull_meV_per_atom": 98, "magnetic_order": "ferromagnetic", "kind_of_order_is_decided_in_this_method": false}, "notes_on_the_results": {"notes": ["The anisotropy is not settled, since in r²SCAN the moments shrink to 0.10 μB or less, from 0.13 in the ground state.", "The remaining notes are on the crystal's structure and ground state.", "The magnetic order is undecided, since the lowest states are too close to rank with confidence. DFT often gives a metal weak moments that the real one lacks, so this one's may not be real.", "The moments vanish in a run with spin–orbit coupling, so the magnetic order that is given may exist only without it."]}, "run_times": {"this_calculation": ["r²SCAN single point with force-theorem magnetic anisotropy (11 atoms, 384 k-points, spin-polarised): 3.0 min on 16 vCPUs (Intel Xeon)."]}}